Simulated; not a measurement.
{"formula": "SrGa2S4", "space_group": "Fddd", "property": "permittivity and refractive index", "units": {}, "notes": ["The starting structure is a calculated one from the Materials Project, with 56 atoms in the primitive cell.", "A method without structure_from relaxed the crystal itself. Its time sums all of its runs on this crystal, with any search of magnetic orders. A method with structure_from starts from that ground state, whose runs its time leaves out, and so does one with relaxed_again_from, which then relaxes the crystal by its own method. Runs on elements and free atoms, which many crystals share, are mostly left out too. Machines differ, so like runs' times can differ severalfold. K-points are counted before symmetry."], "notes_on_several_methods": [{"methods": ["B3LYP", "HSE06", "HSE06+D3", "HSEsol", "PBE0", "r²SCAN0", "r²SCANh"], "note": "The force constants come from a coarser k-mesh than usual, and are corrected by the change that r²SCAN shows between the two."}, {"methods": ["B3LYP", "HSE06", "HSE06+D3", "HSEsol", "PBE0", "r²SCAN0", "r²SCANh"], "note": "Those differ slightly, which adds to the error of any difference between the runs, and can by itself fail a check."}], "caution": "Some of these results are doubtful; see the notes after them.", "calculated": {"the local density approximation": [{"method": "LDA", "program": "dft", "structure_from": "LDA", "calculation": "the dielectric response", "qualified_as": {"refractive index": "of the electrons alone, at long wavelengths", "birefringence": "of the electrons alone, at long wavelengths; in size"}, "caution": "Some of these results are doubtful; see the notes after them.", "values": {"static permittivity": 9.29, "electronic permittivity": 5.72, "refractive index": 2.39, "birefringence": 0.257}, "details": {"static permittivity": "a mean over directions, with 10.1 along a, 9.75 along b and 8 along c of the calculated Fddd cell", "electronic permittivity": "a mean over directions, with 6.35 along a, 5.68 along b and 5.12 along c of the calculated Fddd cell", "refractive index": "a mean over directions, with 2.52 along a, 2.38 along b and 2.26 along c of the calculated Fddd cell"}, "vCPU_hours": 3.0, "longest_run": "LDA DFPT Γ-point phonons, permittivity and Born charges with their ground state (56 atoms, 16 k-points, further k-points of its own for the field's response): 11 min on 16 vCPUs (AMD EPYC)"}], "GGAs": [{"method": "BLYP", "program": "dft", "structure_from": "BLYP", "calculation": "the dielectric response", "qualified_as": {"refractive index": "of the electrons alone, at long wavelengths", "birefringence": "of the electrons alone, at long wavelengths; in size"}, "values": {"static permittivity": 10.4, "electronic permittivity": 5.06, "refractive index": 2.25, "birefringence": 0.269}, "details": {"static permittivity": "a mean over directions, with 10.8 along a, 11.1 along b and 9.15 along c of the calculated Fddd cell", "electronic permittivity": "a mean over directions, with 5.63 along a, 5.13 along b and 4.42 along c of the calculated Fddd cell", "refractive index": "a mean over directions, with 2.37 along a, 2.27 along b and 2.1 along c of the calculated Fddd cell"}, "vCPU_hours": 2.0, "longest_run": "BLYP DFPT Γ-point phonons, permittivity and Born charges with their ground state (56 atoms, 16 k-points, further k-points of its own for the field's response): 7.4 min on 16 vCPUs (AMD EPYC)"}, {"method": "PBE", "program": "dft", "structure_from": "PBE", "calculation": "the dielectric response", "qualified_as": {"refractive index": "of the electrons alone, at long wavelengths", "birefringence": "of the electrons alone, at long wavelengths; in size"}, "values": {"static permittivity": 9.69, "electronic permittivity": 5.23, "refractive index": 2.29, "birefringence": 0.254}, "details": {"static permittivity": "a mean over directions, with 10.3 along a, 10.2 along b and 8.48 along c of the calculated Fddd cell", "electronic permittivity": "a mean over directions, with 5.78 along a, 5.27 along b and 4.63 along c of the calculated Fddd cell", "refractive index": "a mean over directions, with 2.4 along a, 2.3 along b and 2.15 along c of the calculated Fddd cell"}, "vCPU_hours": 19, "longest_run": "PBE DFPT Γ-point phonons, permittivity and Born charges with their ground state (56 atoms, 16 k-points, 64-point k-mesh for the field's response in a reduced basis): 35 min on 32 vCPUs (AMD EPYC)"}, {"method": "PBEsol", "program": "dft", "structure_from": "PBEsol", "calculation": "the dielectric response", "qualified_as": {"refractive index": "of the electrons alone, at long wavelengths", "birefringence": "of the electrons alone, at long wavelengths; in size"}, "values": {"static permittivity": 9.4, "electronic permittivity": 5.53, "refractive index": 2.35, "birefringence": 0.257}, "details": {"static permittivity": "a mean over directions, with 10.2 along a, 9.9 along b and 8.12 along c of the calculated Fddd cell", "electronic permittivity": "a mean over directions, with 6.13 along a, 5.52 along b and 4.92 along c of the calculated Fddd cell", "refractive index": "a mean over directions, with 2.48 along a, 2.35 along b and 2.22 along c of the calculated Fddd cell"}, "vCPU_hours": 1.5, "longest_run": "PBEsol DFPT Γ-point phonons, permittivity and Born charges with their ground state (56 atoms, 16 k-points, further k-points of its own for the field's response): 5.5 min on 16 vCPUs (AMD EPYC)"}, {"method": "revPBE", "program": "dft", "structure_from": "revPBE", "calculation": "the dielectric response", "qualified_as": {"refractive index": "of the electrons alone, at long wavelengths", "birefringence": "of the electrons alone, at long wavelengths; in size"}, "caution": "Some of these results are doubtful; see the notes after them.", "values": {"static permittivity": 10.1, "electronic permittivity": 5.01, "refractive index": 2.24, "birefringence": 0.254}, "details": {"static permittivity": "a mean over directions, with 10.5 along a, 10.7 along b and 9.09 along c of the calculated Fddd cell", "electronic permittivity": "a mean over directions, with 5.54 along a, 5.09 along b and 4.4 along c of the calculated Fddd cell", "refractive index": "a mean over directions, with 2.35 along a, 2.26 along b and 2.1 along c of the calculated Fddd cell"}, "vCPU_hours": 1.0, "longest_run": "revPBE DFPT Γ-point phonons, permittivity and Born charges with their ground state (56 atoms, 2×2×2 k-mesh, 2×2×2 k-mesh for the density and further k-points of its own for the field's response): 3.9 min on 16 vCPUs (Intel Xeon)"}, {"method": "RPBE", "program": "dft", "structure_from": "RPBE", "calculation": "the dielectric response", "qualified_as": {"refractive index": "of the electrons alone, at long wavelengths", "birefringence": "of the electrons alone, at long wavelengths; in size"}, "values": {"static permittivity": 10.3, "electronic permittivity": 4.94, "refractive index": 2.22, "birefringence": 0.253}, "details": {"static permittivity": "a mean over directions, with 10.6 along a, 10.9 along b and 9.36 along c of the calculated Fddd cell", "electronic permittivity": "a mean over directions, with 5.46 along a, 5.04 along b and 4.34 along c of the calculated Fddd cell", "refractive index": "a mean over directions, with 2.34 along a, 2.24 along b and 2.08 along c of the calculated Fddd cell"}, "vCPU_hours": 2.8, "longest_run": "RPBE DFPT Γ-point phonons, permittivity and Born charges with their ground state (56 atoms, 16 k-points, further k-points of its own for the field's response): 11 min on 16 vCPUs (Intel Xeon)"}], "GGAs with dispersion forces": [{"method": "PBE+D3", "program": "dft", "structure_from": "PBE+D3", "calculation": "the dielectric response", "qualified_as": {"refractive index": "of the electrons alone, at long wavelengths", "birefringence": "of the electrons alone, at long wavelengths; in size"}, "values": {"static permittivity": 9.29, "electronic permittivity": 5.41, "refractive index": 2.33, "birefringence": 0.253}, "details": {"static permittivity": "a mean over directions, with 10.1 along a, 9.8 along b and 7.94 along c of the calculated Fddd cell", "electronic permittivity": "a mean over directions, with 6 along a, 5.41 along b and 4.83 along c of the calculated Fddd cell", "refractive index": "a mean over directions, with 2.45 along a, 2.32 along b and 2.2 along c of the calculated Fddd cell"}, "vCPU_hours": 41, "longest_run": "PBE+D3 DFPT Γ-point phonons, permittivity and Born charges with their ground state (56 atoms, 16 k-points, 64-point k-mesh for the field's response in a reduced basis): 77 min on 32 vCPUs (Intel Xeon)"}, {"method": "revPBE+D3", "program": "dft", "structure_from": "revPBE+D3", "calculation": "the dielectric response", "qualified_as": {"refractive index": "of the electrons alone, at long wavelengths", "birefringence": "of the electrons alone, at long wavelengths; in size"}, "values": {"static permittivity": 9.15, "electronic permittivity": 5.37, "refractive index": 2.32, "birefringence": 0.251}, "details": {"static permittivity": "a mean over directions, with 10 along a, 9.65 along b and 7.77 along c of the calculated Fddd cell", "electronic permittivity": "a mean over directions, with 5.96 along a, 5.36 along b and 4.8 along c of the calculated Fddd cell", "refractive index": "a mean over directions, with 2.44 along a, 2.32 along b and 2.19 along c of the calculated Fddd cell"}, "vCPU_hours": 2.9, "longest_run": "revPBE+D3 DFPT Γ-point phonons, permittivity and Born charges with their ground state (56 atoms, 16 k-points, further k-points of its own for the field's response): 11 min on 16 vCPUs (Intel Xeon)"}], "meta-GGAs": [{"method": "r²SCAN", "program": "dft", "structure_from": "r²SCAN", "calculation": "the dielectric response", "qualified_as": {"refractive index": "of the electrons alone, at long wavelengths", "birefringence": "of the electrons alone, at long wavelengths; in size"}, "values": {"static permittivity": 8.69, "electronic permittivity": 4.83, "refractive index": 2.2, "birefringence": 0.218}, "details": {"static permittivity": "a mean over directions, with 9.3 along a, 9.13 along b and 7.64 along c of the calculated Fddd cell", "electronic permittivity": "a mean over directions, with 5.28 along a, 4.88 along b and 4.33 along c of the calculated Fddd cell", "refractive index": "a mean over directions, with 2.3 along a, 2.21 along b and 2.08 along c of the calculated Fddd cell"}, "vCPU_hours": 2.1, "longest_run": "r²SCAN DFPT Γ-point phonons, permittivity and Born charges with their ground state (56 atoms, 2×2×2 k-mesh, 2×2×2 k-mesh for the density and further k-points of its own for the field's response): 8.0 min on 16 vCPUs (Intel Xeon)"}, {"method": "r²SCAN", "program": "dft", "structure_from": "r²SCAN+rVV10", "calculation": "the dielectric response", "qualified_as": {"refractive index": "of the electrons alone, at long wavelengths", "birefringence": "of the electrons alone, at long wavelengths; in size"}, "values": {"electronic permittivity": 4.9, "refractive index": 2.21, "birefringence": 0.218}, "details": {"electronic permittivity": "a mean over directions, with 5.37 along a, 4.93 along b and 4.41 along c of the calculated Fddd cell", "refractive index": "a mean over directions, with 2.32 along a, 2.22 along b and 2.1 along c of the calculated Fddd cell"}, "vCPU_hours": 5.7, "longest_run": "r²SCAN+rVV10 finite-difference Γ-point phonons with their ground state (56 atoms, 2×2×2 k-mesh): 18 min on 16 vCPUs (Intel Xeon)", "time_is_shared_with": ["r²SCAN+rVV10"]}, {"method": "r²SCAN", "program": "dft", "structure_from": "r²SCAN+D4", "calculation": "the dielectric response", "qualified_as": {"refractive index": "of the electrons alone, at long wavelengths", "birefringence": "of the electrons alone, at long wavelengths; in size"}, "values": {"electronic permittivity": 4.89, "refractive index": 2.21, "birefringence": 0.217}, "details": {"electronic permittivity": "a mean over directions, with 5.35 along a, 4.92 along b and 4.39 along c of the calculated Fddd cell", "refractive index": "a mean over directions, with 2.31 along a, 2.22 along b and 2.1 along c of the calculated Fddd cell"}, "vCPU_hours": 3.0, "longest_run": "r²SCAN+D4 finite-difference Γ-point phonons with their ground state (56 atoms, 2×2×2 k-mesh): 10 min on 16 vCPUs (Intel Xeon)", "time_is_shared_with": ["r²SCAN+D4"]}, {"method": "r²SCAN+D3", "program": "dft", "structure_from": "r²SCAN+D3", "calculation": "the dielectric response", "qualified_as": {"refractive index": "of the electrons alone, at long wavelengths", "birefringence": "of the electrons alone, at long wavelengths; in size"}, "caution": "Some of these results are doubtful; see the notes after them.", "values": {"static permittivity": 8.54, "electronic permittivity": 4.9, "refractive index": 2.21, "birefringence": 0.217}, "details": {"static permittivity": "a mean over directions, with 9.21 along a, 8.98 along b and 7.43 along c of the calculated Fddd cell", "electronic permittivity": "a mean over directions, with 5.36 along a, 4.93 along b and 4.41 along c of the calculated Fddd cell", "refractive index": "a mean over directions, with 2.32 along a, 2.22 along b and 2.1 along c of the calculated Fddd cell"}, "vCPU_hours": 1.3, "longest_run": "r²SCAN+D3 DFPT Γ-point phonons, permittivity and Born charges with their ground state (56 atoms, 2×2×2 k-mesh, 2×2×2 k-mesh for the density and further k-points of its own for the field's response): 4.8 min on 16 vCPUs (AMD EPYC)"}, {"method": "r²SCAN+D4", "program": "dft", "structure_from": "r²SCAN+D4", "calculation": "the dielectric response", "values": {"static permittivity": 8.57}, "details": {"static permittivity": "a mean over directions, with 9.22 along a, 9.01 along b and 7.47 along c of the calculated Fddd cell"}, "vCPU_hours": 3.0, "longest_run": "r²SCAN+D4 finite-difference Γ-point phonons with their ground state (56 atoms, 2×2×2 k-mesh): 10 min on 16 vCPUs (Intel Xeon)", "time_is_shared_with": ["r²SCAN"]}, {"method": "r²SCAN+rVV10", "program": "dft", "structure_from": "r²SCAN+rVV10", "calculation": "the dielectric response", "values": {"static permittivity": 8.55}, "details": {"static permittivity": "a mean over directions, with 9.23 along a, 9 along b and 7.43 along c of the calculated Fddd cell"}, "vCPU_hours": 5.7, "longest_run": "r²SCAN+rVV10 finite-difference Γ-point phonons with their ground state (56 atoms, 2×2×2 k-mesh): 18 min on 16 vCPUs (Intel Xeon)", "time_is_shared_with": ["r²SCAN"]}], "hybrid functionals": [{"method": "B3LYP", "program": "dft", "structure_from": "B3LYP", "calculation": "the dielectric response", "qualified_as": {"refractive index": "of the electrons alone, at long wavelengths", "birefringence": "of the electrons alone, at long wavelengths; in size"}, "caution": "Some of these results are doubtful; see the notes after them.", "values": {"static permittivity": 9.24, "electronic permittivity": 4.58, "refractive index": 2.14, "birefringence": 0.221}, "details": {"static permittivity": "a mean over directions, with 9.61 along a, 9.82 along b and 8.29 along c of the calculated Fddd cell", "electronic permittivity": "a mean over directions, with 5.02 along a, 4.66 along b and 4.08 along c of the calculated Fddd cell", "refractive index": "a mean over directions, with 2.24 along a, 2.16 along b and 2.02 along c of the calculated Fddd cell"}, "vCPU_hours": 93, "longest_run": "B3LYP DFPT Γ-point phonons with their ground state (56 atoms, 4 k-points): 2.5 h on 32 vCPUs (AMD EPYC)"}, {"method": "HSE06", "program": "dft", "structure_from": "HSE06", "calculation": "the dielectric response", "qualified_as": {"refractive index": "of the electrons alone, at long wavelengths", "birefringence": "of the electrons alone, at long wavelengths; in size"}, "caution": "Some of these results are doubtful; see the notes after them.", "values": {"static permittivity": 8.74, "electronic permittivity": 4.66, "refractive index": 2.16, "birefringence": 0.207}, "details": {"static permittivity": "a mean over directions, with 9.18 along a, 9.22 along b and 7.82 along c of the calculated Fddd cell", "electronic permittivity": "a mean over directions, with 5.08 along a, 4.72 along b and 4.19 along c of the calculated Fddd cell", "refractive index": "a mean over directions, with 2.25 along a, 2.17 along b and 2.05 along c of the calculated Fddd cell"}, "vCPU_hours": 24, "longest_run": "HSE06 DFPT Γ-point phonons with their ground state (56 atoms, 4 k-points): 27 min on 32 vCPUs (AMD EPYC)"}, {"method": "HSE06+D3", "program": "dft", "structure_from": "HSE06+D3", "calculation": "the dielectric response", "qualified_as": {"refractive index": "of the electrons alone, at long wavelengths", "birefringence": "of the electrons alone, at long wavelengths; in size"}, "caution": "Some of these results are doubtful; see the notes after them.", "values": {"static permittivity": 8.32, "electronic permittivity": 4.85, "refractive index": 2.2, "birefringence": 0.205}, "details": {"static permittivity": "a mean over directions, with 8.95 along a, 8.79 along b and 7.23 along c of the calculated Fddd cell", "electronic permittivity": "a mean over directions, with 5.3 along a, 4.87 along b and 4.4 along c of the calculated Fddd cell", "refractive index": "a mean over directions, with 2.3 along a, 2.21 along b and 2.1 along c of the calculated Fddd cell"}, "vCPU_hours": 25, "longest_run": "HSE06+D3 DFPT Γ-point phonons with their ground state (56 atoms, 4 k-points): 21 min on 32 vCPUs (AMD EPYC)"}, {"method": "HSEsol", "program": "dft", "structure_from": "HSEsol", "calculation": "the dielectric response", "qualified_as": {"refractive index": "of the electrons alone, at long wavelengths", "birefringence": "of the electrons alone, at long wavelengths; in size"}, "caution": "Some of these results are doubtful; see the notes after them.", "values": {"static permittivity": 8.51, "electronic permittivity": 4.84, "refractive index": 2.2, "birefringence": 0.209}, "details": {"static permittivity": "a mean over directions, with 9.07 along a, 8.98 along b and 7.49 along c of the calculated Fddd cell", "electronic permittivity": "a mean over directions, with 5.28 along a, 4.87 along b and 4.37 along c of the calculated Fddd cell", "refractive index": "a mean over directions, with 2.3 along a, 2.21 along b and 2.09 along c of the calculated Fddd cell"}, "vCPU_hours": 76, "longest_run": "HSEsol DFPT Γ-point phonons with their ground state (56 atoms, 4 k-points): 1.7 h on 32 vCPUs (AMD EPYC)"}, {"method": "PBE0", "program": "dft", "structure_from": "PBE0", "calculation": "the dielectric response", "qualified_as": {"refractive index": "of the electrons alone, at long wavelengths", "birefringence": "of the electrons alone, at long wavelengths; in size"}, "caution": "Some of these results are doubtful; see the notes after them.", "values": {"static permittivity": 8.66, "electronic permittivity": 4.64, "refractive index": 2.15, "birefringence": 0.204}, "details": {"static permittivity": "a mean over directions, with 9.11 along a, 9.13 along b and 7.73 along c of the calculated Fddd cell", "electronic permittivity": "a mean over directions, with 5.05 along a, 4.7 along b and 4.18 along c of the calculated Fddd cell", "refractive index": "a mean over directions, with 2.25 along a, 2.17 along b and 2.04 along c of the calculated Fddd cell"}, "vCPU_hours": 89, "longest_run": "PBE0 DFPT Γ-point phonons with their ground state (56 atoms, 4 k-points): 2.3 h on 32 vCPUs (AMD EPYC)"}, {"method": "r²SCAN with independent particles and HSE06's gap", "program": "dft", "structure_from": "r²SCAN", "calculation": "an absorption spectrum", "qualified_as": {"electronic permittivity": "a mean over directions"}, "values": {"electronic permittivity": 4.84}, "vCPU_hours": 9.7, "longest_run": "r²SCAN single point with independent-particle optics (56 atoms, 16 k-points, 283 empty bands): 32 min on 16 vCPUs (Intel Xeon)", "time_is_shared_with": ["r²SCAN with independent particles and HSE06's gap, at 589 nm", "r²SCAN with independent particles and HSE06's gap, at long wavelengths"]}, {"method": "r²SCAN with independent particles and HSE06's gap, at 589 nm", "program": "dft", "structure_from": "r²SCAN", "calculation": "an absorption spectrum", "qualified_as": {"refractive index": "a mean over directions", "birefringence": "in size"}, "values": {"refractive index": 2.28, "birefringence": 0.148}, "vCPU_hours": 9.7, "longest_run": "r²SCAN single point with independent-particle optics (56 atoms, 16 k-points, 283 empty bands): 32 min on 16 vCPUs (Intel Xeon)", "time_is_shared_with": ["r²SCAN with independent particles and HSE06's gap", "r²SCAN with independent particles and HSE06's gap, at long wavelengths"]}, {"method": "r²SCAN with independent particles and HSE06's gap, at long wavelengths", "program": "dft", "structure_from": "r²SCAN", "calculation": "an absorption spectrum", "qualified_as": {"refractive index": "a mean over directions", "birefringence": "in size"}, "values": {"refractive index": 2.2, "birefringence": 0.13}, "vCPU_hours": 9.7, "longest_run": "r²SCAN single point with independent-particle optics (56 atoms, 16 k-points, 283 empty bands): 32 min on 16 vCPUs (Intel Xeon)", "time_is_shared_with": ["r²SCAN with independent particles and HSE06's gap", "r²SCAN with independent particles and HSE06's gap, at 589 nm"]}, {"method": "r²SCAN0", "program": "dft", "structure_from": "r²SCAN0", "calculation": "the dielectric response", "qualified_as": {"refractive index": "of the electrons alone, at long wavelengths", "birefringence": "of the electrons alone, at long wavelengths; in size"}, "caution": "Some of these results are doubtful; see the notes after them.", "values": {"static permittivity": 8.2, "electronic permittivity": 4.5, "refractive index": 2.12, "birefringence": 0.189}, "details": {"static permittivity": "a mean over directions, with 8.68 along a, 8.63 along b and 7.3 along c of the calculated Fddd cell", "electronic permittivity": "a mean over directions, with 4.87 along a, 4.55 along b and 4.07 along c of the calculated Fddd cell", "refractive index": "a mean over directions, with 2.21 along a, 2.13 along b and 2.02 along c of the calculated Fddd cell"}, "vCPU_hours": 133, "longest_run": "r²SCAN0 DFPT Γ-point phonons with their ground state (56 atoms, 4 k-points): 3.7 h on 32 vCPUs (Intel Xeon)"}, {"method": "r²SCANh", "program": "dft", "structure_from": "r²SCANh", "calculation": "the dielectric response", "qualified_as": {"refractive index": "of the electrons alone, at long wavelengths", "birefringence": "of the electrons alone, at long wavelengths; in size"}, "caution": "Some of these results are doubtful; see the notes after them.", "values": {"static permittivity": 8.45, "electronic permittivity": 4.66, "refractive index": 2.16, "birefringence": 0.205}, "details": {"static permittivity": "a mean over directions, with 9 along a, 8.89 along b and 7.47 along c of the calculated Fddd cell", "electronic permittivity": "a mean over directions, with 5.08 along a, 4.71 along b and 4.19 along c of the calculated Fddd cell", "refractive index": "a mean over directions, with 2.25 along a, 2.17 along b and 2.05 along c of the calculated Fddd cell"}, "vCPU_hours": 92, "longest_run": "r²SCANh DFPT Γ-point phonons with their ground state (56 atoms, 4 k-points): 2.5 h on 32 vCPUs (AMD EPYC)"}]}, "notes_on_the_results": {"notes_on_several_methods": [{"methods": ["LDA", "revPBE", "r²SCAN, on the structure from r²SCAN", "r²SCAN+D3"], "note": "The k-mesh may be coarse for the vibrations. It wasn't refined further, since a small error in their forces would change the static permittivity by under 4%."}, {"methods": ["B3LYP", "HSE06", "HSE06+D3", "HSEsol", "PBE0", "r²SCAN0", "r²SCANh"], "note": "The field's k-mesh was a little too coarse. So the response is corrected by two thirds of the change that r²SCAN shows from that mesh to a converged one, since HSE06's electronic permittivity changed by about that share in our tests."}]}}